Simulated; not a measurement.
{"formula": "Ti5MnSb2", "space_group": "I4/mcm", "property": "relaxed structure and formation energy", "method": {"name": "r²SCAN", "program": "dft", "known_error": "On magnetic metals in our tests, it missed measured formation enthalpies by 0.08 eV per atom and volumes by 2% on average. Its competing phases and elements may have used any of our builds. Put on one zero, their energies agreed within 0.13 meV per atom in nine of ten, but about one magnetic run in fifty ended in another state."}, "notes": ["A learned potential took the relaxation's first steps, and DFT finished it. No distortion of lower symmetry was looked for, except any that an order of spins or orbitals brings, so the crystal may be unstable against one.", "The values with spin–orbit coupling rest on a further run, with no atom moved and the spins started along c. All the others leave it out.", "The hull is built from a list of measured and predicted phases of these elements, in the same method. Most of those were relaxed by a learned potential and then loosely by DFT, which in a few left the potential's cell as it was.", "In our tests the cohesive energies of 22 transition metals missed by 0.4 eV per atom on average, and a compound carries its elements' errors in proportion.", "The states at the Fermi level are averaged over about 0.1 eV.", "A label such as Ti1 counts that element's sites, in the structure's order.", "The formation energy is relative to ω-Ti (lower in r²SCAN than its usual form), antiferromagnetic δ-Mn (lower in r²SCAN than its usual form) and rhombohedral Sb.", "Our list of phases has no other structure of this formula, so none was compared.", "The relaxed crystal is itself among the listed phases, one from the Materials Project.", "r²SCAN can give a metal moments that are too large, or that the real one lacks, and can choose the wrong order."], "structure": {"cell": {"a": 10.463, "c": 5.168}, "sites": [["Ti", "4b", 0, 0.5, 0.25], ["Ti", "16k", 0.0724, 0.2061, 0], ["Mn", "4a", 0, 0, 0.25], ["Sb", "8h", 0.1632, 0.6632, 0]], "relaxed_in": "r²SCAN", "before_relaxation": {"source": "a calculated one from the Materials Project", "space_group": "I4/mcm", "cell": {"a": 10.474, "c": 5.17}, "sites": [["Ti", "4b", 0, 0.5, 0.25], ["Ti", "16k", 0.0723, 0.2062, 0], ["Mn", "4a", 0, 0, 0.25], ["Sb", "8h", 0.1632, 0.6632, 0]]}}, "values": {"formation_energy_eV_per_atom": -0.445, "energy_above_hull_meV_per_atom": 4, "cohesive_energy_eV_per_atom": 4.41, "band_gap_eV": 0.0, "states_at_fermi_level_per_eV_per_atom": 0.93, "unenhanced_sommerfeld_coefficient_mJ_per_K2_per_mol_of_atoms": 2.18, "density_g_per_cm3": 6.31, "volume_Å3_per_atom": 17.68, "magnetic_order": "ferromagnetic", "kind_of_order_is_decided_in_this_method": true, "net_moment_μB_per_formula_unit": 1.32, "formation_energy_with_spin_orbit_eV_per_atom": -0.444, "band_gap_with_spin_orbit_eV": 0.0, "states_at_fermi_level_with_spin_orbit_per_eV_per_atom": 0.92, "dimensions_of_bonding": 3, "is_polar": false, "nearest_neighbours_Å": {"Mn–Mn": 2.58, "Ti–Ti": 2.58, "Ti–Mn": 2.63, "Ti–Sb": 2.74}, "neighbours": {"Ti1": "10 Ti (2 at 2.58 and 8 at 3.42 Å) and 4 Sb at 2.74 Å", "Ti2": "2 Mn at 2.63 Å, 4 Sb (1 at 2.80, 1 at 2.82 and 2 at 3.07 Å) and 9 Ti at 2.99 to 3.42 Å", "Mn": "2 Mn at 2.58 Å and 8 Ti at 2.63 Å", "Sb": "10 Ti at 2.74 to 3.07 Å"}, "shortest_distances_of_other_pairs_Å": {"Sb–Sb": 3.64}, "lowest_mixture_of_other_formulas": [{"formula": "Ti10MnSb5", "space_group": "I422", "share_of_atoms": 0.667, "formation_energy_eV_per_atom": -0.531, "structure_is_by_analogy": true}, {"formula": "TiMn", "space_group": "Pm-3m", "share_of_atoms": 0.167, "formation_energy_eV_per_atom": -0.124, "structure_is_by_analogy": true}, {"formula": "Ti3Sb", "space_group": "Pm-3n", "share_of_atoms": 0.167, "formation_energy_eV_per_atom": -0.444, "structure_is_from": "the Materials Project"}], "energy_above_that_mixture_meV_per_atom": 4}, "run_times": {"relaxation_and_ground_state": ["The learned potential PET-OMat, first guess at the structure, which DFT may not use (16 atoms): 13 s on 4 vCPUs (AMD EPYC).", "r²SCAN single point, 14 runs: from 12 s (16 atoms, 160 k-points, light settings) to 8.0 min (64 atoms, 40 k-points, spin-polarised, light settings) on 4 vCPUs, summing to 23 min.", "r²SCAN single point (32 atoms, 96 k-points, spin-polarised, light settings): 6 s on one H100 GPU.", "r²SCAN single point, 4 runs (spin-polarised): from 7 s (16 atoms, 192 k-points, light settings) to 1.9 min (32 atoms, 96 k-points, light settings) on 16 vCPUs (AMD EPYC), summing to 4.0 min.", "r²SCAN relaxation (16 atoms, 160 k-points, spin-polarised, 7 steps): 2.0 min on 4 vCPUs (Intel Xeon Platinum 8488C).", "r²SCAN relaxation, 2 runs (spin-polarised, 5 steps): 51 s (32 atoms, 72 k-points) and 1.9 min (64 atoms, 40 k-points) on 16 vCPUs (AMD EPYC).", "r²SCAN single point (16 atoms, 160 k-points, spin-polarised, light settings): 1.9 min on 4 vCPUs (Intel Xeon 6975P-C).", "r²SCAN single point (16 atoms, 192 k-points, spin-polarised, light settings): 51 s on 16 vCPUs (Intel Xeon Platinum 8488C).", "r²SCAN single point with band energies (16 atoms, 320 k-points, bands at 129 k-points, spin-polarised): 9.9 min on 4 vCPUs (AMD EPYC 7R43).", "r²SCAN single point with density of states (16 atoms, 81 k-points, 648-point k-mesh for the density of states, spin-polarised): 91 s on 4 vCPUs (Intel Xeon Platinum 8124M).", "r²SCAN+SOC single point with density of states (16 atoms, 81 k-points, 648-point k-mesh for the density of states): 69 s on 16 vCPUs (Intel Xeon).", "Together these used 4.9 vCPU-hours and 6 s of an H100."]}}